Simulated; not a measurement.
{"formula": "Mg3Sb2", "space_group": "P-3m1", "property": "the band gap as a Kohn–Sham gap plus an explicit derivative discontinuity", "method": {"name": "the GLLB-SC potential, starting from the crystal as relaxed in r²SCAN+rVV10", "program": "GPAW 26.7.0", "run_in": "GLLB-SC", "in_general": "Kuisma and colleagues' potential (2010) models exact exchange, and jumps when an electron is added. It runs self-consistently on the ground state's structure, in any antiferromagnetic order, without spin–orbit coupling. Against measured gaps (Tran and Blaha's list, 2017), at measured cells, ours err by 0.35 eV without bias for 29 common s–p semiconductors. They average 0.8 eV too high for 19 wide-gap insulators, and 0.9 too low for four copper(I) compounds. GPAW gives the levels and the discontinuity, and our own scripts find the band edges. Any check in JDFTx uses pseudopotentials from an atomic solver of our own, since it can't read GPAW's files."}, "values": {"band_gap_in_GLLB-SC_in_eV": 0.99, "excess_of_the_least_direct_gap_over_the_band_gap_in_GLLB-SC_in_eV": 1.03}, "structure": {"cell": {"a": 4.554, "c": 7.216}, "sites": [["Mg", "1a", 0, 0, 0], ["Mg", "2d", "1/3", "2/3", 0.3666], ["Sb", "2d", "1/3", "2/3", 0.7721]], "relaxed_in": "r²SCAN+rVV10", "starting_structure": "a measured one from the Crystallography Open Database"}, "notes_on_the_results": {"notes": ["Band gap in GLLB-SC, by GPAW, on the structure that r²SCAN+rVV10 gave: 0.99 eV, indirect, from Γ to K. The least direct gap is 2.02 eV, at Γ.", "The Kohn–Sham levels lie 0.65 eV apart, and the derivative discontinuity raises the empty ones by 0.34 eV.", "Band gap in r²SCAN+rVV10 itself, by our DFT code in the ground state: 0.56 eV, indirect, from Γ to K."]}, "run_times": {"this_calculation": ["GPAW, GLLB-SC ground state and band-edge search (5 atoms, 196 k-points): 68 s on 16 vCPUs (AMD EPYC)."]}}